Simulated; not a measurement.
{"formula": "CaZn2(PO4)2", "space_group": "P-1", "property": "dielectric response", "method": {"name": "r²SCAN perturbation theory, at 0 K", "program": "dft", "known_error": "In our tests against measurements, in r²SCAN, electronic permittivities of main-group and closed-shell compounds were typically 4% too high (65 crystals), and static ones under 20 were 4% off (85, mostly measured at room temperature)."}, "notes": ["The indices and the reflectance, at normal incidence, hold well below the gap and above the vibrations, and the polarisability is by Clausius and Mossotti's relation. A single permittivity is a mean over directions, and the single index and the reflectance follow from the mean electronic permittivity. The principal indices are listed lowest first, and the birefringence is their spread.", "Tensors have x along a and y in the plane of a and b, and a Born tensor is that of the atom at its site's listed position, with a row for each direction of the field. An element's sites are numbered in the structure's order.", "The listed frequencies are harmonic, at Γ and transverse, with each degenerate set given once. Stability away from Γ wasn't calculated.", "The remaining notes are on the crystal's structure and ground state.", "The gap in r²SCAN is typically 20 to 30% too narrow, by our tests."], "structure": {"cell": {"a": 4.963, "b": 8.411, "c": 8.955, "alpha": 113.74, "beta": 102.32, "gamma": 94.29}, "sites": [["Ca", "2i", 0.2236, 0.2319, 0.0552], ["Zn", "2i", 0.1631, 0.4213, 0.7156], ["Zn", "2i", 0.3795, 0.11, 0.4134], ["P", "2i", 0.1101, 0.7802, 0.6932], ["P", "2i", 0.3144, 0.7071, 0.1785], ["O", "2i", -0.0073, 0.6697, 0.1471], ["O", "2i", 0.0094, 0.3857, 0.293], ["O", "2i", 0.0405, 0.9395, 0.8299], ["O", "2i", 0.0588, 0.2259, 0.4792], ["O", "2i", 0.3793, 0.7539, 0.0425], ["O", "2i", 0.4243, 0.7876, 0.7025], ["O", "2i", 0.4352, 0.8674, 0.3556], ["O", "2i", 0.4365, 0.5495, 0.1948]], "relaxed_in": "r²SCAN", "starting_structure": "a calculated one from the Materials Project"}, "values": {"static_permittivity": 7.37, "electronic_permittivity": 2.75, "ionic_permittivity": 4.62, "refractive_index": 1.66, "principal_refractive_indices": [1.635, 1.664, 1.674], "birefringence": 0.038, "reflectance_below_the_gap": 0.061, "electronic_polarisability_Å3_per_formula_unit": 14.5, "static_permittivity_tensor": [[7.17, -0.26, 0.52], [-0.26, 6.56, 0.44], [0.52, 0.44, 8.38]], "electronic_permittivity_tensor": [[2.78, -0.04, -0.01], [-0.04, 2.73, -0.04], [-0.01, -0.04, 2.74]], "born_charges_e": [{"site": "Ca", "mean": 2.52, "tensor": [[2.51, 0.02, -0.01], [0.15, 2.47, -0.04], [-0.12, -0.11, 2.57]]}, {"site": "Zn1", "mean": 2.13, "tensor": [[2.1, 0.03, -0.08], [-0.27, 2.09, -0.11], [0.04, 0.13, 2.21]]}, {"site": "Zn2", "mean": 2.15, "tensor": [[2.22, -0.07, -0.07], [-0.28, 2.14, -0.16], [0.03, -0.16, 2.1]]}, {"site": "P1", "mean": 3.39, "tensor": [[3.56, -0.42, 0.17], [0.28, 3.41, -0.09], [-0.02, -0.36, 3.2]]}, {"site": "P2", "mean": 3.41, "tensor": [[3.45, -0.21, 0.04], [0.15, 3.24, 0.3], [-0.04, 0.11, 3.56]]}, {"site": "O1", "mean": -1.71, "tensor": [[-2.37, -0.26, -0.08], [-0.31, -1.37, 0.2], [-0.13, 0.22, -1.39]]}, {"site": "O2", "mean": -1.67, "tensor": [[-1.28, 0.05, 0.16], [-0.17, -2.52, 0.13], [0.19, 0.14, -1.21]]}, {"site": "O3", "mean": -1.73, "tensor": [[-1.51, 0.27, 0.27], [0.18, -1.72, -0.48], [0.25, -0.33, -1.95]]}, {"site": "O4", "mean": -1.72, "tensor": [[-1.56, 0.38, -0.27], [0.34, -1.23, 0.22], [-0.29, 0.21, -2.35]]}, {"site": "O5", "mean": -1.65, "tensor": [[-1.68, -0.27, 0.34], [-0.29, -1.42, 0.38], [0.42, 0.46, -1.85]]}, {"site": "O6", "mean": -1.69, "tensor": [[-2.6, -0.18, -0.04], [-0.33, -1.29, 0.29], [0.02, 0.28, -1.18]]}, {"site": "O7", "mean": -1.77, "tensor": [[-1.06, 0.08, -0.17], [0.13, -1.74, -0.57], [-0.14, -0.49, -2.5]]}, {"site": "O8", "mean": -1.69, "tensor": [[-1.78, 0.58, -0.25], [0.43, -2.06, -0.06], [-0.2, -0.1, -1.21]]}], "infrared_active_frequencies_cm-1": [78, 117, 135, 144, 155, 160, 179, 185, 194, 200, 220, 237, 256, 261, 316, 326, 343, 357, 392, 408, 481, 518, 550, 571, 596, 600, 621, 652, 938, 940, 974, 992, 1014, 1062, 1068, 1161], "permittivity_that_each_adds": [0.2, 0.1, 0.07, 0.28, 0.24, 0.11, 0.27, 0.48, 0.57, 0.02, 0.09, 0.38, 0.49, 0.1, 0.18, 0.02, 0.06, 0.1, 0.01, 0.02, 0.02, 0.03, 0.04, 0.01, 0.06, 0.06, 0.05, 0.04, 0.09, 0.02, 0.05, 0.06, 0.12, 0.06, 0.09, 0.03], "other_optical_frequencies_cm-1": [69, 80, 93, 95, 117, 130, 148, 154, 168, 176, 187, 188, 214, 239, 247, 257, 268, 306, 337, 349, 364, 392, 423, 485, 521, 549, 570, 599, 611, 624, 644, 937, 971, 990, 1012, 1030, 1078, 1088, 1141], "highest_polar_longitudinal_frequency_cm-1": 1196}, "ground_state": {"method": "r²SCAN", "program": "dft", "energy_above_hull_meV_per_atom": 0, "magnetic_order": "none"}, "notes_on_the_results": {"notes": ["Of the 4.62 that the ions add to the mean permittivity, 0.57 comes from the vibration at 194 cm⁻¹ (kinetic energy 45% O, 36% Ca and 14% Zn), 0.49 from that at 256 cm⁻¹ (53% Ca and 29% O) and 0.48 from that at 185 cm⁻¹ (52% Ca, 31% O and 10% Zn). The lowest vibration that adds 0.1 or more is at 78 cm⁻¹ (59% Zn and 32% O), and adds 0.20. The polar vibrations' mean frequency, weighted by what each adds and taken over inverse squares, is 187 cm⁻¹.", "The lowest optical vibration's kinetic energy is 70% Zn and 20% O, and the highest one's 57% O and 43% P.", "The structure's symmetry forbids piezoelectricity."]}, "run_times": {"this_property": ["r²SCAN DFPT Γ-point phonons, permittivity and Born charges with their ground state (26 atoms, 40 k-points, further k-points of its own for the field's response): 97 s on 16 vCPUs (AMD EPYC)."]}}